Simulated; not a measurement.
{"series": "Interstitials at the perfect screw dislocation (glide set) in c-BN", "what_changes": "the defect", "about": "These values are gathered from the members' own records, and the series may have further members that aren't given here. A pair of members is compared in the methods that have both. The methods disagree on it if two put it in opposite orders, each by more than any stated margin, and it's otherwise too close to tell if one is within that margin. Signs are counted likewise. A percentage is null where the mean size is within the margin. Agreement between methods doesn't show that they're right.", "quantities": [{"quantity": "the binding energy at the best place found, with the Fermi level at mid-gap unless a note says otherwise, in eV (positive for attraction)", "methods_and_checks": ["Plane-wave PAW DFT, on periodic arrays of dislocations 1 to 4 nm apart. r²SCAN relaxed the structures, and the other methods are single points. This kind of calculation missed its small check against measurements. In Si, r²SCAN binds neutral O 44% and neutral B 90% more strongly than measured, and neutral Au 53% more weakly, though measurements average over sites. A weaker check of sites, mostly against images of nitride alloys, passed with 9 of 10: in eight cases in GaN, AlN and diamond (four from one experiment) r²SCAN puts the solute on the observed side of the core, as its size alone would, and in GaN it picks the dislocation that gathers more Al, but not the one that gathers more Mg. Binding energies in other hosts, and the charge levels, are unchecked."], "members": [{"member": "H", "note": "Its charge is +1 at the core and +1 in the perfect crystal.", "r²SCAN": 2.88, "HSE06": 2.93, "dielectric-dependent r²SCAN hybrid": 2.92}, {"member": "Li", "note": "Its charge is +1 at the core and +1 in the perfect crystal. Its record lists doubts.", "r²SCAN": 2.37, "HSE06": 2.32, "dielectric-dependent r²SCAN hybrid": 2.44}, {"member": "Be", "note": "Its charge is 0 at the core and +2 in the perfect crystal. Its record lists doubts.", "r²SCAN": 3.82, "HSE06": 3.62, "dielectric-dependent r²SCAN hybrid": 3.68}, {"member": "C", "note": "Its charge is +1 at the core and 0 in the perfect crystal.", "r²SCAN": 4.46, "HSE06": 4.71, "dielectric-dependent r²SCAN hybrid": 4.74}, {"member": "N", "note": "Its charge is −1 at the core and 0 in the perfect crystal.", "r²SCAN": 4.83, "HSE06": 4.66, "dielectric-dependent r²SCAN hybrid": 4.74}, {"member": "O", "r²SCAN": 4.33, "HSE06": 4.42, "dielectric-dependent r²SCAN hybrid": 4.17}, {"member": "F", "note": "Its charge is +1 at the core and 0 in the perfect crystal.", "r²SCAN": 6.71, "HSE06": 7.04, "dielectric-dependent r²SCAN hybrid": 6.96}, {"member": "Na", "note": "Its charge is +1 at the core and +1 in the perfect crystal. Its record lists doubts.", "r²SCAN": 6.4, "HSE06": 6.34, "dielectric-dependent r²SCAN hybrid": 6.48}, {"member": "Mg", "r²SCAN": 7.57, "HSE06": 7.54, "dielectric-dependent r²SCAN hybrid": 7.65}, {"member": "Ni", "note": "Its charge is +1 at the core and 0 in the perfect crystal. Its record lists doubts.", "r²SCAN": 5.22, "HSE06": 5.58, "dielectric-dependent r²SCAN hybrid": 5.79}, {"member": "Cu", "note": "Its charge is +1 at the core and +1 in the perfect crystal.", "r²SCAN": 5.43, "HSE06": 5.47, "dielectric-dependent r²SCAN hybrid": 5.48}], "agreement": {"margin": 0.03, "all methods": {"on_each_member's_sign": {"agree": 11, "disagree": 0}, "on_each_pair's_order": {"agree": 53, "disagree": 2}}, "HSE06 against r²SCAN": {"on_each_member's_sign": {"agree": 11, "disagree": 0}, "on_each_pair's_order": {"agree": 53, "disagree": 2}, "mean_difference": 0.0555, "mean_absolute_difference_as_percent_of_the_mean_size": 3.0, "mean_absolute_difference_in_changes_between_members_as_percent_of_their_mean_size": 11.7}, "dielectric-dependent r²SCAN hybrid against r²SCAN": {"on_each_member's_sign": {"agree": 11, "disagree": 0}, "on_each_pair's_order": {"agree": 53, "disagree": 1, "too_close_to_tell": 1}, "mean_difference": 0.0936, "mean_absolute_difference_as_percent_of_the_mean_size": 3.4, "mean_absolute_difference_in_changes_between_members_as_percent_of_their_mean_size": 12.4}}}]}